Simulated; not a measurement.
{"formula": "NaTl(BF4)2", "space_group": "P-3", "property": "refractive index and optical absorption", "method": {"name": "r²SCAN by independent particles, moved to HSE06's gap, without excitons, local fields, phonons or spin–orbit coupling", "program": "dft", "known_error": "In our tests on 54 crystals with direct gaps over 1.2 eV, it missed the refractive index measured below the gap by 3% on average, while Abbe numbers were about a quarter too high, and absorption near the edge was often only half the measured."}, "notes": ["The onsets share the error of HSE06's gap. In our tests on ten halides of Tl or Pb, HSE06 without spin–orbit coupling missed the measured gap by 0.3 eV on average, either way.", "In our tests on five halides of Tl or Pb, HSE06's gap with the coupling was 0.4 to 1.0 eV narrower than the measured one.", "The remaining notes are on the crystal's structure and ground state.", "Without spin–orbit coupling, the gap in r²SCAN of a halide of Tl or Pb is typically about 10% too narrow.", "With spin–orbit coupling a gap in r²SCAN is usually too narrow, so it needn't be nearer the real one than the gap without."], "caution": "Some of these results are doubtful; see the notes after them.", "structure": {"cell": {"a": 5.101, "c": 7.927}, "sites": [["Na", "1a", 0, 0, 0], ["Tl", "1b", 0, 0, 0.5], ["B", "2d", "1/3", "2/3", 0.2411], ["F", "2d", "1/3", "2/3", 0.4189], ["F", "6g", 0.1089, 0.3824, 0.1839]], "relaxed_in": "r²SCAN", "starting_structure": "a calculated one from the Alexandria database"}, "values": {"refractive_index_at_long_wavelengths": 1.43, "electronic_permittivity": 2.04, "refractive_index_at_589_nm": 1.44, "birefringence_at_long_wavelengths": 0.002, "birefringence_at_589_nm": 0.002, "abbe_number": 58, "onset_of_direct_absorption_at_1_per_μm_eV": 7.61, "onset_above_band_gap_eV": 0.17, "onset_of_direct_absorption_at_10_per_μm_eV": 7.62, "direct_absorption_at_589_nm_per_μm": 0, "efficiency_of_an_ideal_solar_cell_0.5_μm_thick_by_direct_absorption_percent": 0.0}, "ground_state": {"method": "r²SCAN", "program": "dft", "energy_above_hull_meV_per_atom": 7, "magnetic_order": "none"}, "notes_on_the_results": {"notes": ["Every transition is moved up by 0.71 eV, which makes the least direct gap 7.61 eV, as in HSE06. The band gap in HSE06 is 7.44 eV, and without phonons nothing is absorbed between the two.", "The transition across r²SCAN's least direct gap, at M, is allowed: its Kane energy 2|p|²/m is 3.56 eV, as a mean over polarisations (5.3 across c and 0.10 along c).", "The polarisations' onsets lie close together: their spread, from where one reaches 1 per μm to where all do, is 0.05 eV.", "Up to 15 eV, the mean ε₂, smoothed by 0.1 eV, has 7 peaks, of which the lowest in energy and the most prominent are 2.6 at 7.9 eV, 3.6 at 8.5 eV, 2.0 at 9.1 eV and 1.5 at 10.0 eV.", "Spin–orbit coupling, which is left out, narrows the least direct gap by 0.45 eV, and may move the onsets by as much."]}, "run_times": {"this_property": ["HSE06 single point with band energies (12 atoms, 36 k-points, bands at 3 k-points): 15 s on 16 vCPUs (Intel Xeon).", "r²SCAN single point with independent-particle optics (12 atoms, 150 k-points, 75-point k-mesh for the optics, 86 bands, k·p interpolation between the k-points): 53 s on 4 vCPUs (Intel Xeon).", "r²SCAN single point with independent-particle optics (12 atoms, 150 k-points, 1 k-point for the optics, 29 empty bands): 20 s on 4 vCPUs (Intel Xeon).", "Together these used 8.9 vCPU-minutes."]}}